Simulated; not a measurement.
{"formula": "Ca2LaTaO6", "space_group": "Pc", "property": "large polarons", "method": {"name": "r²SCAN, by Fröhlich's model and Feynman's solution of it, from the band masses, the Born charges and the vibrations at Γ", "program": "dft", "known_error": "In our tests on six simple semiconductors and halides, the electrons' coupling lay within 20% of the value that follows from measurements in five (listed by Devreese, arXiv:cond-mat/0004497) and was half of it in CuCl (whose measured phonon we took from memory), and holes, edges of d or f bands and compounds of Pb, Bi or Po weren't tested."}, "notes": ["Spin–orbit coupling is left out. Where an edge is made of the levels of Ta, other than s levels, it can change that carrier's mass severalfold, and the other values change with the mass.", "Masses are in electron masses, at the polar phonons' energy from each band edge, and α is the Fröhlich coupling. The model leaves out short-range forces, which can trap a carrier whatever its α.", "Here k is in the reciprocal vectors of the cell that is given.", "The remaining notes are on the crystal's structure and ground state.", "In a wide-gap oxide of Ti, V, Nb, Ta, Mo or W, the gap in r²SCAN is typically 0 to 15% below the measured edge of absorption, by our tests."], "structure": {"cell": {"a": 5.661, "b": 5.901, "c": 9.926, "beta": 124.64}, "sites": [["Ca", "2a", 0, 0.1954, 0], ["Ca", "2a", 0.2287, 0.2478, 0.7458], ["La", "2a", 0.4611, 0.3029, 0.4909], ["Ta", "2a", 0.7268, 0.2476, 0.2435], ["O", "2a", 0.0669, 0.068, 0.2984], ["O", "2a", 0.3899, 0.4278, 0.1931], ["O", "2a", 0.4829, 0.0307, 0.6759], ["O", "2a", 0.6167, 0.2979, 0.0162], ["O", "2a", 0.8459, 0.1951, 0.4742], ["O", "2a", 0.9691, 0.4708, 0.8132]], "relaxed_in": "r²SCAN", "starting_structure": "a calculated one from the Materials Project"}, "values": {"electron_frohlich_coupling": 3.93, "electron_polaron_binding_meV": 269, "electron_polaron_mass_m_e": 4.5, "hole_frohlich_coupling": 6.45, "hole_polaron_binding_meV": null, "hole_polaron_mass_m_e": null, "mean_longitudinal_polar_phonon_meV": 65}, "ground_state": {"method": "r²SCAN", "program": "dft", "energy_above_hull_meV_per_atom": 0, "magnetic_order": "none"}, "notes_on_the_results": {"notes": ["ε∞ is 4.11 and ε₀ is 28.3, and 1/ε∞ − 1/ε₀, as a mean over directions, is 0.207. The longitudinal polar modes that screen most lie between 33 and 85 meV.", "Electrons, at Γ: the conductivity mass is 1.8, and α uses ⟨√m⟩² = 1.6. Summed over the polar modes, α is 3.93, and with a mean phonon of 65 meV the length √(ħ/2mω) is 6.0 Å. The polaron is bound by 269 meV, and its mass is 4.5.", "Holes, at a point near k = (0.06, 0.5, 0.14): the conductivity mass is 4.7, and α uses ⟨√m⟩² = 4.3. Summed over the polar modes, α is 6.45, and with a mean phonon of 65 meV the length √(ħ/2mω) is 3.7 Å. The polaron is bound by 473 meV, and its mass is 60. With the band's anisotropy, the coupling adds to the polaron's mass, to first order, as α = 7.55 would in a round band. By direction and band, the masses run from about 2.2 to 14 or more, so one mass stands for them only roughly. The polaron's binding and mass count as no value, since so strongly coupled a carrier may well trap itself and hop, which a large polaron's model doesn't describe. Another valley at a point near k = (0.29, 0.15, −0.43), 0.10 eV further from the gap, is left out.", "Each band within 0.12 eV of an edge is calculated out to 0.4 Å⁻¹ from it, and interpolated smoothly between the calculated directions. The conductivity mass is from the carriers' mean squared speed in those bands, by Boltzmann's weights. Their kT is set to two fifths of the phonons' energy, so that a parabolic band's current would be carried at that energy.", "For the coupling and the range of masses, a band is taken as a parabola in each direction, which understates α and the polaron's mass where it flattens further out. Where it doesn't reach the phonons' energy, the parabola is fitted where it comes nearest to that, and is rough. In the coupling, a split-off band counts by its Boltzmann factor at 300 K, or is left out if it's over 0.04 eV away and flat in some direction. A polaron's mass is the conductivity mass times the factor that Feynman's whole solution gives for the ellipsoid that best fits its band."]}, "run_times": {"this_property": ["r²SCAN DFPT Γ-point phonons, permittivity and Born charges with their ground state (20 atoms, 36 k-points, further k-points of its own for the field's response): 2.3 min on 4 vCPUs (AMD EPYC 9R45).", "r²SCAN single point with band energies, 2 runs (20 atoms, 36 k-points): 22 s (bands at 105 k-points) and 30 s (bands at 196 k-points) on 16 vCPUs (AMD EPYC).", "r²SCAN single point with band energies, 5 runs (20 atoms, 36 k-points): from 21 s (bands at 10 k-points) to 24 s (bands at 15 k-points) on 4 vCPUs (Intel Xeon), summing to 1.9 min.", "Together these used 31 vCPU-minutes."]}}